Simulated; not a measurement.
{"formula": "SrSnV2O8", "space_group": "C2/c", "property": "Seebeck coefficient against doping and temperature", "of": {"carriers": "holes"}, "method": {"name": "Boltzmann equation at a constant relaxation time, on r²SCAN's bands with spin–orbit coupling", "program": "The DFT code and BoltzTraP2 26.3.1", "known_error": "In our only tests with gaps over 1 eV in r²SCAN, on three oxides and TiCoSb, whose gaps reach 2.2 eV, it fell short of all 14 measured coefficients, typically by a third."}, "notes": ["BoltzTraP2 interpolated the bands from 284 k-points that symmetry leaves distinct, and misses further points near the edges by about 2 meV.", "Each mass is that of one parabolic band with as many holes and the same conductivity or Seebeck coefficient.", "The values without an axis are for grains of all orientations side by side. In so low a symmetry the axes are the conductivity's principal ones, which are found anew at each doping and temperature.", "While one sign of carrier conducts, the coefficient depends on how the relaxation time changes with energy, and not on its length. The second set of values has scattering in proportion to the density of states, which in doped crystals missed measurements by more, nearly always falling short, and sometimes had the wrong sign.", "Doping only moves the Fermi level in the static crystal's bands, which is crude at 10²¹ per cm³. Phonon drag and polarons are left out, and whether the crystal can be so doped or so heated isn't calculated.", "The remaining notes are on the crystal's structure and ground state.", "In our tests on thirteen oxides of pentavalent V, the gap in r²SCAN was from 13% narrower than the measured one to 30% wider, and more often wider."], "caution": "Some of these results are doubtful; see the notes after them.", "values": {"net_doping_per_cm3": [1e+18, 1e+19, 1e+20, 1e+21], "seebeck_coefficient_microvolt_per_K": {"300 K": [702, 503, 308, 129], "600 K": [780, 582, 384, 191], "900 K": [820, 622, 424, 227]}, "seebeck_coefficient_with_scattering_by_density_of_states_microvolt_per_K": {"300 K": [642, 444, 251, 86], "600 K": [730, 532, 335, 145], "900 K": [776, 578, 380, 185]}, "seebeck_coefficient_by_axis_microvolt_per_K": {"best conducting": {"300 K": [704, 505, 309, 130], "600 K": [778, 580, 382, 187], "900 K": [814, 615, 417, 219]}, "second": {"300 K": [704, 506, 310, 133], "600 K": [790, 592, 394, 203], "900 K": [839, 641, 443, 248]}, "third": {"300 K": [676, 478, 282, 111], "600 K": [786, 588, 391, 209], "900 K": [849, 651, 453, 262]}}, "conductivity_over_relaxation_time_1e18_per_ohm_m_s": {"300 K": [0.0075, 0.075, 0.74, 6.6], "600 K": [0.0057, 0.057, 0.57, 5.2], "900 K": [0.0044, 0.043, 0.43, 4.0]}, "conductivity_over_relaxation_time_by_axis_1e18_per_ohm_m_s": {"best conducting": {"300 K": [0.018, 0.18, 1.7, 16], "600 K": [0.013, 0.13, 1.3, 12], "900 K": [0.0099, 0.099, 0.99, 9.1]}, "second": {"300 K": [0.0034, 0.034, 0.34, 3.1], "600 K": [0.0027, 0.027, 0.27, 2.5], "900 K": [0.0022, 0.022, 0.22, 2.1]}, "third": {"300 K": [0.0016, 0.016, 0.16, 1.2], "600 K": [0.0011, 0.011, 0.11, 1.0], "900 K": [0.00093, 0.0093, 0.092, 0.88]}}, "fermi_level_below_the_valence_band_top_eV": {"300 K": [-0.15, -0.09, -0.03, 0.05], "600 K": [-0.36, -0.24, -0.12, 0.02], "900 K": [-0.59, -0.41, -0.23, -0.04]}, "conductivity_mass_in_electron_masses": {"300 K": [3.7, 3.7, 3.8, 4.2], "600 K": [4.9, 4.9, 5.0, 5.4], "900 K": [6.5, 6.5, 6.5, 7.0]}, "seebeck_mass_in_electron_masses": {"300 K": [5.0, 5.0, 5.0, 5.0], "600 K": [4.6, 4.6, 4.6, 4.4], "900 K": [4.2, 4.2, 4.2, 4.0]}, "highest_power_factor_over_relaxation_time_1e10_W_per_m_K2_s": {"300 K": 11, "600 K": 19, "900 K": 21}, "doping_at_that_power_factor_per_cm3": {"300 K": 7e+20, "600 K": 1e+21, "900 K": 1e+21}, "seebeck_coefficient_at_that_power_factor_microvolt_per_K": {"300 K": 159, "600 K": 191, "900 K": 227}, "gap_of_these_bands_eV": 3.68}, "structure": {"cell": {"a": 16.718, "b": 5.669, "c": 8.583, "beta": 118.91}, "sites": [["Sr", "4e", 0, 0.6724, 0.25], ["Sn", "4c", 0.25, 0.25, 0], ["V", "8f", 0.1404, 0.2327, 0.2611], ["O", "8f", 0.0396, 0.2804, 0.087], ["O", "8f", 0.1375, 0.0408, 0.8557], ["O", "8f", 0.1589, 0.4722, 0.4033], ["O", "8f", 0.2254, 0.2254, 0.2083]], "relaxed_in": "r²SCAN", "starting_structure": "a guess, made by putting other elements into another crystal's structure, and relaxing or resizing it with learned potentials"}, "ground_state": {"method": "r²SCAN", "program": "dft", "energy_above_hull_meV_per_atom": 0, "magnetic_order": "none"}, "notes_on_the_results": {"notes": ["The bands have a gap of 3.68 eV, against a gap of 3.68 eV without spin–orbit coupling.", "Within 0.3 eV of their top, the valence bands have maxima at the zone-boundary point k = (1, 0, 0) (one valley), at the zone-boundary point k = (0, 0, 0.5) (one valley, 0.06 eV lower), at a point near k = (0.94, 0, −0.29) (2 valleys, 0.23 eV lower) and at a point near k = (0, 0.17, 0) (2 valleys, 0.28 eV lower). Here k is in the reciprocal axes of the conventional cell. Valleys with a barrier of under 15 meV between them count as one.", "The highest power factor is sought among the dopings of 10¹⁷ to 10²¹ per cm³ that give the coefficient the carriers' own sign, and leave the Fermi level within 0.5 eV of the gap. At 600 and 900 K it is still rising at one of those limits."]}, "run_times": {"this_property": ["r²SCAN+SOC single point with band energies, 4 runs (24 atoms, 24 k-points): from 45 s (bands at 36 k-points) to 1.9 min (bands at 107 k-points) on 16 vCPUs (Intel Xeon), summing to 5.7 min.", "BoltzTraP2, band interpolation and Boltzmann transport (24 atoms, 26 bands, 284 irreducible k-points): 11 s on 4 vCPUs (Intel Xeon).", "BoltzTraP2, band interpolation and search for valleys (24 atoms, 26 bands, 284 irreducible k-points): 3 s on 4 vCPUs (Intel Xeon).", "Together these used 92 vCPU-minutes."]}}